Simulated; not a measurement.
{"formula": "Zn2Sn2SbAs3", "space_group": "C2", "property": "surface energy and band edges", "of": {"face": "(0 0 1)", "termination": "half a plane of Sb, with Zn at 0.71 Å beneath it as cut"}, "method": {"name": "r²SCAN+rVV10 on a slab, with HSE06 for the band edges that are marked so", "program": "dft", "known_error": "In our tests on ten faces, ionisation energies were on average 0.4 eV off in HSE06 and 0.8 in r²SCAN, and up to 1.1 and 1.7 too low (MgO), and seven faces' affinities 0.3 and 0.4 eV off on average, and up to 0.9 and 1.2; the surface energy is untested."}, "notes": ["The cut leaves half of one plane on each side, and a face that ends in a whole plane can have very different values.", "The cut breaks 5.0 Zn–As (2.47 Å), 2.5 Sn–Sb (2.78 Å) and 2.5 Zn–Sb (2.61 Å) bonds per nm², for the two new faces together.", "The slab is bare and stoichiometric. A learned potential (PET-OMat) chose its cut and starting positions, from which r²SCAN+rVV10 relaxed it, with its middle held. A reconstruction may have been missed.", "The remaining notes are on the crystal's structure and ground state.", "The ground state's two gaps alone don't show whether spin–orbit coupling has inverted the bands.", "With spin–orbit coupling a gap in r²SCAN+rVV10 is usually too narrow, unless the bands are inverted, so it needn't be nearer the real one than the gap without."], "caution": "Some of these results are doubtful; see the notes after them.", "values": {"surface_energy_J_per_m2": 0.73, "ionisation_energy_eV": 4.55, "electron_affinity_eV": 4.38, "ionisation_energy_hse06_eV": 4.66, "electron_affinity_hse06_eV": 4.14, "gap_at_face_eV": 0.17, "tensile_surface_stress_averaged_over_directions_N_per_m": 1.3, "outer_atoms_move_out_from_slab_middle_A": {"Sb": -0.06}}, "structure": {"cell": {"a": 13.328, "b": 5.943, "c": 5.956, "beta": 116.46}, "sites": [["Zn", "4c", 0.1314, 0, 0.8672], ["Sn", "4c", 0.1276, 0.4761, 0.3874], ["Sb", "2a", 0, 0.7682, 0], ["As", "2b", 0, 0.2106, 0.5], ["As", "4c", 0.2498, 0.7372, 0.7707]], "relaxed_in": "r²SCAN+rVV10", "starting_structure": "a calculated one from the Open Quantum Materials Database", "slab": {"atoms": 64, "thickness_A": 21.3, "surface_cell": {"a": 5.94, "b": 13.33, "gamma": 90.0}}}, "ground_state": {"method": "r²SCAN+rVV10", "program": "dft", "energy_above_hull_meV_per_atom": 14, "magnetic_order": "none"}, "notes_on_the_results": {"notes": ["Relaxing forms new Zn–As bonds of 2.59 Å in place of severed ones.", "It moves Zn atoms by up to 2.6 Å, so the values are of a face that has rearranged, and may no longer end as it was cut.", "The values leave out spin–orbit coupling, which takes the crystal's gap from 0.17 to 0.06 eV, and can move both band edges. If it inverts the bands, the real face may have states that cross the gap.", "Another cut of this face gives 0.82 J/m², as the mean of its two sides.", "Another cut of this face gives 0.75 J/m², as the mean of its two sides.", "The remaining notes are on the crystal's structure and ground state.", "In r²SCAN+rVV10, a gap as narrow as this crystal's is often half the real one, or less."]}, "run_times": {"this_property": ["The learned potential PET-OMat, first guess at the structure, which DFT may not use (8 atoms): 7 s on 4 vCPUs (Intel Xeon).", "The learned potential PET-OMat, screening and relaxations of candidate slabs, 4 runs (at most 128 atoms): from 42 s (1 face) to 4.9 min (15 faces) on 16 vCPUs (AMD EPYC), summing to 8.0 min.", "r²SCAN+rVV10 single point, 31 runs: from 24 s (24 atoms, 12 k-points, cell with vacuum) to 4.0 min (64 atoms, 40 k-points, cell with vacuum) on 16 vCPUs, summing to 52 min.", "r²SCAN+rVV10 single point, 7 runs: from 21 s (8 atoms, 150 k-points) to 3.4 min (8 atoms, 1,040 k-points) on 4 vCPUs (Intel Xeon), summing to 7.1 min.", "r²SCAN+rVV10 single point, 4 runs: from 4 s (16 atoms, 90 k-points) to 7 s (32 atoms, 100 k-points, cell with vacuum) on one H100 GPU, summing to 22 s.", "r²SCAN+rVV10 relaxation in a fixed cell (24 atoms, 16 k-points, cell with vacuum, 10 steps): 7 s on one H100 GPU.", "r²SCAN+rVV10 relaxation in a fixed cell, 13 runs (cell with vacuum): from 34 s (24 atoms, 16 k-points, 5 steps) to 6.5 min (48 atoms, 8 k-points, 17 steps) on 16 vCPUs, summing to 36 min.", "HSE06 single point with band energies, 2 runs (8 atoms, 75 k-points): 35 s (bands at 3 k-points) and 45 s (bands at 5 k-points) on 16 vCPUs.", "r²SCAN+rVV10 single point with band energies, 2 runs (8 atoms, bands at 1 k-point): 14 s (75 k-points) and 17 s (5×5×5 k-mesh) on 4 vCPUs (AMD EPYC).", "r²SCAN+rVV10 single point with band energies, 4 runs (64 atoms, cell with vacuum): from 3.5 min (15 k-points, bands at 18 k-points) to 4.5 min (15 k-points, bands at 22 k-points) on 16 vCPUs (AMD EPYC), summing to 16 min.", "HSE06 single point, 2 runs (24 atoms, 12 k-points, cell with vacuum): 20 to 23 min each on 16 vCPUs (AMD EPYC).", "HSE06 single point, 4 runs (48 atoms, 6 k-points, cell with vacuum): 30 to 52 min each on 32 vCPUs (AMD EPYC), summing to 2.5 h.", "Together these used 121 vCPU-hours and 29 s of an H100.", "These runs were for 8 cuts of its faces together."]}}